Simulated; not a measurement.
{"formula": "MnCu3", "space_group": "Pm-3m", "property": "phonon spectrum", "method": {"name": "harmonic phonons by finite displacements in r²SCAN", "program": "The DFT code for the forces and phonopy 4.13 for the interpolation, with our own scripts for the force constants and sums", "known_error": "In our tests on crystals that r²SCAN makes magnetic metals, the highest optical frequency at Γ, without any longitudinal shift, was typically 4% from the measured one and at worst 19% (12 crystals), but it gave a stable ferromagnet (hcp Co) a large imaginary mode in two programs."}, "notes": ["The force constants are from frozen waves at 10 distinct wavevectors, on a superlattice that is at least 12 Å across.", "Its magnetic state has less symmetry than its space group, as has any distortion that comes with it, which can split modes, and where it makes two kinds of one named point, the softer is listed.", "The electrons are smeared by 0.15 eV, which weakens any anomaly that comes from the Fermi surface.", "The sums over the modes are given whether or not the crystal survives to each temperature, and leave out anharmonicity, thermal expansion, the electrons' part and the spins' part.", "The k-points can move a metal's low modes far: in our tests a denser mesh raised one by half in one metal, and made a large imaginary one real in another.", "An instability that the Fermi surface causes between the calculated wavevectors could be missed, as could a weak one to a uniform strain.", "The Debye temperature is that of a Debye spectrum with the same mean frequency, and can lie far from the usual one, which rests on the sound waves.", "The dispersion's lines are in the reciprocal axes of the conventional cell, and run from Γ up to the wave that doubles the primitive cell. A point with * is interpolated, which is least sure for the lowest branches, and can make a real mode imaginary. The moments make some equivalent directions unlike. Each line is only one of those, and its indices don't say which.", "The remaining notes are on the crystal's structure and ground state.", "r²SCAN can give a metal moments that are too large, or that the real one lacks, and can choose the wrong order."], "caution": "The crystal's structure or ground state is in some doubt; see the notes after the results.", "values": {"has_imaginary_modes": false, "highest_frequency_cm-1": 260, "optical_frequencies_at_gamma_cm-1": [160, 164, 164, 166, 176, 176, 250, 252, 252], "frequencies_at_zone_boundary_cm-1": {"R": [88, 89, 89, 93, 102, 129, 138, 138, 216, 260, 260, 260], "M": [93, 102, 102, 132, 137, 159, 159, 190, 201, 211, 241, 241], "X": [115, 115, 125, 125, 145, 165, 171, 193, 193, 213, 234, 234]}, "dispersion_cm-1": {"(ζ, 0, 0)": {"ζ = 0": [0, 0, 0, 160, 164, 164, 166, 176, 176, 250, 252, 252], "ζ = 1/8*": [34, 36, 48, 158, 163, 165, 166, 173, 175, 247, 249, 250], "ζ = 1/4*": [67, 71, 95, 150, 161, 162, 172, 172, 174, 239, 240, 243], "ζ = 3/8*": [98, 103, 135, 138, 148, 164, 169, 181, 183, 225, 230, 235], "ζ = 1/2": [119, 125, 126, 131, 150, 166, 174, 186, 189, 211, 225, 230]}, "(ζ, ζ, 0)": {"ζ = 0": [0, 0, 0, 160, 164, 164, 166, 176, 176, 250, 252, 252], "ζ = 1/8*": [21, 47, 81, 157, 159, 164, 171, 172, 173, 244, 245, 250], "ζ = 1/4": [52, 91, 139, 144, 159, 160, 161, 162, 191, 229, 232, 246], "ζ = 3/8*": [77, 117, 124, 128, 143, 159, 161, 182, 198, 218, 234, 243], "ζ = 1/2": [93, 102, 102, 132, 137, 159, 159, 190, 201, 211, 241, 241]}, "(ζ, ζ, ζ)": {"ζ = 0": [0, 0, 0, 160, 164, 164, 166, 176, 176, 250, 252, 252], "ζ = 1/8*": [39, 44, 100, 155, 155, 164, 170, 172, 178, 239, 246, 249], "ζ = 1/4*": [75, 83, 136, 139, 152, 160, 162, 165, 205, 213, 242, 247], "ζ = 3/8*": [91, 100, 108, 113, 132, 137, 144, 145, 207, 247, 253, 255], "ζ = 1/2": [88, 89, 89, 93, 102, 129, 138, 138, 216, 260, 260, 260]}}, "density_of_states": {"bin_width_cm-1": 20, "percent_of_modes": [0, 0, 1, 3, 7, 9, 12, 18, 15, 8, 3, 13, 11]}, "mean_frequency_cm-1": 165, "mean_frequency_by_element_cm-1": {"Mn": 196, "Cu": 155}, "debye_temperature_of_the_mean_frequency_K": 317, "widest_gap_cm-1": 0, "zero_point_energy_meV_per_atom": 30.7, "vibrational_free_energy_meV_per_atom": {"50 K": 30, "100 K": 27, "200 K": 9, "298 K": -20, "600 K": -152, "1000 K": -386}, "vibrational_entropy_J_per_K_mol_atoms": {"50 K": 2.5, "100 K": 10.2, "200 K": 23.7, "298 K": 32.8, "600 K": 49.7, "1000 K": 62.3}, "isochoric_heat_capacity_J_per_K_mol_atoms": {"50 K": 6.4, "100 K": 15.9, "200 K": 22.0, "298 K": 23.6, "600 K": 24.6, "1000 K": 24.8}, "isochoric_specific_heat_at_298_K_J_per_g_K": 0.384, "mean_on_site_force_constant_N_per_m": {"Mn": 134, "Cu": 98}, "rms_displacement_along_one_axis_at_298_K_Å": {"Mn": 0.08, "Cu": 0.087}, "rms_displacement_along_one_axis_at_0_K_Å": {"Mn": 0.043, "Cu": 0.044}}, "structure": {"cell": {"a": 3.673}, "sites": [["Mn", "1a", 0, 0, 0], ["Cu", "3c", 0, 0.5, 0.5]], "relaxed_in": "r²SCAN", "starting_structure": "an ordered model of a disordered alloy, made by putting other elements into a structure from the Materials Project or the Crystallography Open Database and relaxing it with the learned potential PET-OMat"}, "ground_state": {"method": "r²SCAN", "program": "dft", "energy_above_hull_meV_per_atom": 51, "magnetic_order": "antiferromagnetic"}, "notes_on_the_results": {"notes": ["The zone's boundary is listed only where a wave doubles the cell. The softest mode there has 100% of its kinetic energy on Cu. Cu moves furthest.", "The spectrum has no gap wider than 6 cm⁻¹.", "The forces are those of its calculated antiferromagnetic order at 0 K.", "The remaining notes are on the crystal's structure and ground state.", "Another structure of this formula, one from the Materials Project in space group P6_3/mmc, lies 16 meV per atom below the crystal.", "In its magnetic order, a distortion strains the crystal by up to 1.4%, which is averaged out in the structure that is given."]}, "run_times": {"this_property": ["r²SCAN single point, 17 runs (spin-polarised): from 23 s (8 atoms, 1,536 k-points) to 4.9 min (16 atoms, 768 k-points) on 16 vCPUs (AMD EPYC), summing to 49 min.", "r²SCAN single point, 12 runs (32 atoms, 384 k-points, spin-polarised): 8.1 to 13 min each on 32 vCPUs (AMD EPYC), summing to 1.8 h.", "phonopy, phonon spectrum and thermal properties from given force constants (4 atoms): 2 s on 4 vCPUs (Intel Xeon).", "phonopy, phonon density of states from given force constants (4 atoms): 2 s on 4 vCPUs (Intel Xeon).", "phonopy, phonon dispersion from given force constants (4 atoms): 2 s on 4 vCPUs (Intel Xeon).", "Together these used 72 vCPU-hours."]}}